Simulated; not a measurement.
{"formula": "CsHS2O6F2", "space_group": "C2/c", "property": "spin–orbit splittings at the band edges", "method": {"name": "r²SCAN with spin–orbit coupling", "program": "dft", "known_error": "In our tests on 11 semiconductors with no atom heavier than tellurium, r²SCAN's split-off energies were typically 5% under the measured ones (in Carrier and Wei, arXiv:cond-mat/0403409), while its gaps are usually too narrow, and its spin splittings have had only one test against measurement (Sakano et al., arXiv:1205.3005)."}, "notes": ["The bands, and so the gap, were made self-consistent with spin–orbit coupling, with no atom moved.", "The crystal has an inversion, which with time reversal keeps every level twofold, so no band's spins are split.", "Coordinates of k are in the reciprocal axes of the conventional cell.", "The remaining notes are on the crystal's structure and ground state.", "The gap in r²SCAN is typically 20 to 30% too narrow, by our tests."], "values": {"r²SCAN_gap_without_the_coupling_eV": 6.64, "r²SCAN_gap_with_the_coupling_eV": 6.64, "valence_top_at": "zone-boundary point k = (1, 0, 0)", "conduction_bottom_at": "Γ", "valence_spin_splitting_meV": 0, "valence_spin_splitting_coefficient_α_eV_Å": 0, "conduction_spin_splitting_meV": 0, "conduction_spin_splitting_coefficient_α_eV_Å": 0}, "structure": {"cell": {"a": 13.642, "b": 7.655, "c": 9.483, "beta": 129.38}, "sites": [["Cs", "4e", 0, 0.1156, 0.25], ["H", "4c", 0.25, 0.25, 0], ["S", "8f", 0.1711, 0.3474, 0.7179], ["O", "8f", 0.0768, 0.2142, 0.6455], ["O", "8f", 0.2193, 0.3853, 0.6245], ["O", "8f", 0.2263, 0.1641, 0.0811], ["F", "8f", 0.1015, 0.4784, 0.2015]], "relaxed_in": "r²SCAN", "starting_structure": "a calculated one from the Materials Project"}, "ground_state": {"method": "r²SCAN", "program": "dft", "energy_above_hull_meV_per_atom": 0, "magnetic_order": "none"}, "notes_on_the_results": {"notes": ["Without the coupling, neither edge is a threefold level that lies clear of the other bands, so no split-off energy is given."]}, "run_times": {"this_property": ["r²SCAN+SOC single point with band energies (24 atoms, 3×3×3 k-mesh, with a search for the band edges over many further k-points): 22 s on 16 vCPUs (AMD EPYC)."]}}